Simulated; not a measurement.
{"formula": "Y4MnOS6", "space_group": "P6_3mc", "property": "electric field gradients and quadrupole couplings", "method": {"name": "r²SCAN", "program": "dft", "known_error": "In our tests on 74 crystals, none a known magnet or with a U, 83 quadrupole couplings lay typically 10% from the measured ones, but small ones can be far off, and in four salts with nearly degenerate d orbitals Fe's Mössbauer splittings were mostly 1.6 to 3 times too large."}, "notes": ["The gradients are for atoms at rest. Vzz is the tensor's principal value of largest size. A coupling is the size of eQVzz/h, for the isotope's tabulated quadrupole moment Q (Stone, IAEA, INDC(NDS)-0833, 2021). A site's number counts its element's sites in the structure's order.", "The gradients are those of the magnetic state, whose order, uneven filling of the orbitals or slight distortion can give a site a gradient or an asymmetry that the structure's symmetry forbids. Where it makes a site's atoms differ, the largest is given. An NQR line leaves out the hyperfine field of that order, which would split it.", "The remaining notes are on the crystal's structure and ground state.", "r²SCAN can choose the wrong magnetic order, or give one to a crystal that really has none."], "caution": "The crystal's structure or ground state is in some doubt; see the notes after the results.", "structure": {"cell": {"a": 9.089, "c": 6.547}, "sites": [["Y", "2b", "1/3", "2/3", 0], ["Y", "6c", 0.2001, 0.7999, 0.4685], ["Mn", "2a", 0, 0, 0.2978], ["O", "2b", "1/3", "2/3", 0.3418], ["S", "6c", 0.1274, 0.8726, 0.0728], ["S", "6c", 0.4663, 0.5337, 0.745]], "relaxed_in": "r²SCAN", "starting_structure": "a guess, made by putting other elements into another crystal's structure, and relaxing or resizing it with learned potentials"}, "values": {"sites": {"Y1": {"Vzz_1e21_V_per_m2": -13.5, "asymmetry": 0.0}, "Y2": {"Vzz_1e21_V_per_m2": -7.12, "asymmetry": 0.11}, "Mn": {"Vzz_1e21_V_per_m2": 0.56, "asymmetry": 0.0, "Vzz_axis": "along c", "isotope": "55Mn", "quadrupole_coupling_size_MHz": 4.48, "highest_NQR_line_MHz": 1.34}, "O": {"Vzz_1e21_V_per_m2": 0.7, "asymmetry": 0.0, "isotope": "17O", "quadrupole_coupling_size_MHz": 0.434, "highest_NQR_line_MHz": 0.13}, "S1": {"Vzz_1e21_V_per_m2": -2.75, "asymmetry": 0.55, "isotope": "33S", "quadrupole_coupling_size_MHz": 4.62, "highest_NQR_line_MHz": 2.42}, "S2": {"Vzz_1e21_V_per_m2": 2.05, "asymmetry": 0.76, "isotope": "33S", "quadrupole_coupling_size_MHz": 3.44, "highest_NQR_line_MHz": 1.88}}}, "ground_state": {"method": "r²SCAN", "program": "dft", "energy_above_hull_meV_per_atom": 53, "magnetic_order": "antiferromagnetic"}, "notes_on_the_results": {"notes": ["By Löwdin's projections, Mn's d orbitals hold 5.39 electrons, and dxy + dx²−y² − (dxz + dyz)/2 − dz² is +0.01, with z along the axis of Vzz. These counts move charge from anions to cations, so they compare only between sites with like neighbours, and to about 0.03 electron. A positive imbalance makes Vzz more positive, but uneven p orbitals, which aren't counted, often outweigh it.", "The remaining notes are on the crystal's structure and ground state.", "Without a U, the gap in r²SCAN of a compound with moments on an open d shell can be several times too narrow."]}, "run_times": {"this_property": ["r²SCAN single point with electric field gradients (24 atoms, 96 k-points, spin-polarised): 57 s on 16 vCPUs (AMD EPYC).", "r²SCAN single point (24 atoms, 96 k-points, spin-polarised): 47 s on 16 vCPUs (AMD EPYC).", "Together these used 28 vCPU-minutes."]}}